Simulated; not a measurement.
{"formula": "NiSb2O6", "space_group": "P4_2/mnm", "property": "a calculation that gave no result", "of": {"calculation": "magnetocrystalline anisotropy", "settings": {"functional": "r2SCAN", "self-consistent": false}}, "method": {"name": "magnetocrystalline anisotropy, for the crystal as relaxed in r²SCAN+U (U = 2.4 eV on Ni)", "program": "dft"}, "notes": ["The remaining notes are on the crystal's structure and ground state.", "In our tests on oxides of divalent Mn or Ni, the gap in r²SCAN with a U was mostly too narrow, by up to 1.8 eV.", "r²SCAN+U can choose the wrong magnetic order, or give one to a crystal that really has none."], "structure": {"cell": {"a": 4.661, "c": 9.255}, "sites": [["Ni", "2a", 0, 0, 0], ["Sb", "4e", 0, 0, 0.3323], ["O", "4f", 0.3097, 0.3097, 0], ["O", "8j", 0.302, 0.302, 0.3284]], "relaxed_in": "r²SCAN+U (U = 2.4 eV on Ni)", "starting_structure": "a calculated one from the Materials Project"}, "ground_state": {"method": "r²SCAN+U", "program": "dft", "energy_above_hull_meV_per_atom": 0, "magnetic_order": "antiferromagnetic"}, "notes_on_the_results": {"notes": ["The anisotropy is not settled, since the spins' response to spin–orbit coupling comes out unstable. An unstable response may be the method's fault, or the calculated collinear order may be no minimum."]}, "run_times": {"this_calculation": ["r²SCAN single point with force-theorem magnetic anisotropy, stopped by an error, 3 runs (36 atoms, 45 k-points, spin-polarised): 1.7 to 2.5 min each on 16 vCPUs, summing to 6.2 min."]}}